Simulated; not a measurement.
{"formula": "CuAu8Ga2", "space_group": "C2/m", "property": "plasma frequency and Fermi velocity", "method": {"name": "r²SCAN", "program": "The DFT code and BoltzTraP2 26.3.1", "known_error": "In our tests on 28 metals, its plasma frequencies missed the measured ones by 13% in the median and were mostly too high, most of all in the magnets Fe and FeSn, at 1.7 and 2.6 times the measured."}, "notes": ["BoltzTraP2 interpolated the bands from 2405 irreducible k-points. The sums over the Fermi surface are at 300 K, without spin–orbit coupling. The plasma frequency is Drude's, unscreened. All electrons are taken to have one mean free path λ, which isn't calculated. Correlations that make electrons heavier are left out."], "structure": {"cell": {"a": 12.223, "b": 7.117, "c": 4.689, "beta": 103.7}, "sites": [["Cu", "2a", 0, 0, 0], ["Au", "4i", 0.2198, 0, 0.0996], ["Au", "4i", 0.3521, 0, 0.6746], ["Au", "8j", 0.0723, 0.2988, 0.7853], ["Ga", "4i", 0.1268, 0, 0.5291]], "relaxed_in": "r²SCAN", "starting_structure": "a calculated one from the Alexandria database"}, "values": {"plasma_frequency_eV": 5.88, "rms_fermi_velocity_1e5_m_per_s": 9.61, "resistivity_times_mean_free_path_1e-16_ohm_m2": 14.4, "lowest_plasma_frequency_eV": 4.63, "highest_plasma_frequency_eV": 6.94, "resistivity_times_mean_free_path_along_best_axis_1e-16_ohm_m2": 10.6, "resistivity_times_mean_free_path_along_worst_axis_1e-16_ohm_m2": 22.0}, "ground_state": {"method": "r²SCAN", "program": "dft", "energy_above_hull_meV_per_atom": 46, "magnetic_order": "none"}, "notes_on_the_results": {"notes": ["The plasma frequency is 6.94 eV at 2° from c, 5.83 at 2° from the normal to the bc plane and 4.63 along b, with a root mean square of 5.88. On their own k-mesh, these sums have 0.26 states per eV and atom at the Fermi level.", "The resistivity times λ is 10.6 × 10⁻¹⁶ Ω m² along c, 14.5 normal to the bc plane and 22.0 along b, with a harmonic mean of 14.4."]}, "run_times": {"this_property": ["r²SCAN single point with band energies, 9 runs (11 atoms, 224 k-points): from 17 s to 64 s (both of those: bands at 320 k-points) on 16 vCPUs, summing to 4.6 min.", "BoltzTraP2, band interpolation and Boltzmann transport, 4 runs (11 atoms, 6 bands): from 9 s (113 irreducible k-points) to 31 s (2,405 irreducible k-points) on 4 vCPUs (Intel Xeon), summing to 62 s.", "Together these used 78 vCPU-minutes."]}}